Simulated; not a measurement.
{"formula": "C6H6NO5P", "space_group": "Fdd2", "property": "refractive index and optical absorption", "method": {"name": "r²SCAN+rVV10 by independent particles, moved to HSE06's gap, without excitons, local fields, phonons or spin–orbit coupling", "program": "dft", "known_error": "In our tests on three crystals of molecules or rare-gas atoms the refractive index was 6 to 9% too high, partly because their relaxed cells are denser than the measured ones."}, "notes": ["Local fields, which are strong in a molecule or a molecular ion, would lower the index most along its bonds, and can halve the birefringence, though they hardly changed a carbonate's.", "The onsets rest on HSE06's gap, which is too narrow in such crystals, and leave out excitons, which lower a real edge and so take back much of that error, or reverse it. In our two tests, that gap lay 0.3 and 0.4 eV above the measured edge of absorption.", "Coordinates of k are in the reciprocal axes of the conventional cell.", "The remaining notes are on the crystal's structure and ground state.", "In a crystal of molecules, the gap in r²SCAN+rVV10 was typically 35 to 45% narrower than by G₀W₀ in our tests."], "structure": {"cell": {"a": 19.426, "b": 28.928, "c": 5.133}, "sites": [["C", "16b", 0.0037, 0.0899, 0], ["C", "16b", 0.0529, 0.0831, 0.2202], ["C", "16b", 0.0723, 0.121, 0.3674], ["C", "16b", 0.0798, 0.0398, 0.2828], ["C", "16b", 0.1067, 0.3242, 0.8795], ["C", "16b", 0.1255, 0.0349, 0.4903], ["H", "16b", 0.0359, 0.2487, 0.1741], ["H", "16b", 0.045, 0.4444, 0.233], ["H", "16b", 0.0544, 0.1559, 0.3313], ["H", "16b", 0.0648, 0.0099, 0.1692], ["H", "16b", 0.0713, 0.3242, 1.0433], ["H", "16b", 0.1195, 0.3957, 0.9181], ["P", "16b", 0.0908, 0.2283, 0.8266], ["O", "16b", 0.0085, 0.4488, 0.3746], ["O", "16b", 0.0208, 0.3725, 0.4465], ["O", "16b", 0.0261, 0.2196, 0.6769], ["O", "16b", 0.0797, 0.2308, 0.129], ["O", "16b", 0.1008, 0.4444, 0.027], ["N", "16b", 0.1161, 0.1153, 0.5654]], "relaxed_in": "r²SCAN+rVV10", "starting_structure": "a measured one from the Crystallography Open Database"}, "values": {"refractive_index_at_long_wavelengths": 1.72, "electronic_permittivity": 2.97, "refractive_index_at_589_nm": 1.76, "refractive_index_at_589_nm_by_polarisation": {"along a": 1.69, "along b": 1.85, "along c": 1.73}, "birefringence_at_long_wavelengths": 0.152, "birefringence_at_589_nm": 0.165, "abbe_number": 30, "onset_of_direct_absorption_at_1_per_μm_eV": 4.74, "onset_above_band_gap_eV": 0.03, "onset_of_direct_absorption_at_10_per_μm_eV": 4.98, "direct_absorption_at_589_nm_per_μm": 0, "efficiency_of_an_ideal_solar_cell_0.5_μm_thick_by_direct_absorption_percent": 0.0}, "ground_state": {"method": "r²SCAN+rVV10", "program": "dft", "energy_above_hull_meV_per_atom": 198, "magnetic_order": "none"}, "notes_on_the_results": {"notes": ["Every transition is moved up by 1.17 eV, which makes the least direct gap 4.72 eV, as in HSE06. That is also its band gap, to within 0.02 eV.", "The transition across r²SCAN+rVV10's least direct gap, at the zone-boundary point k = (1, 1, 0), is weak: its Kane energy 2|p|²/m is 0.04 eV, as a mean over polarisations (0.10 along a, 0.03 along b and 0.00 along c). Several states lie at each end, and the Kane energy is summed over those at one end. The first transition at that point whose mean Kane energy is 1 eV or more lies 0.88 eV higher.", "The polarisations' onsets lie close together: their spread, from where one reaches 1 per μm to where all do, is 0.04 eV.", "Up to 12 eV, the mean ε₂, smoothed by 0.1 eV, has peaks of 3.5 at 5.8 eV, 2.8 at 6.6 eV, 0.81 at 7.9 eV and 0.98 at 8.7 eV."]}, "run_times": {"this_property": ["HSE06 single point with band energies (76 atoms, 10 k-points, bands at 7 k-points): 2.2 min on 32 vCPUs (Intel Xeon).", "r²SCAN+rVV10 single point with independent-particle optics (76 atoms, 36 k-points, 18-point k-mesh for the optics, 318 bands, k·p interpolation between the k-points): 2.4 min on 16 vCPUs (Intel Xeon).", "r²SCAN+rVV10 single point with independent-particle optics (76 atoms, 36 k-points, 1 k-point for the optics, 113 empty bands): 93 s on 16 vCPUs (Intel Xeon).", "Together these used 2.2 vCPU-hours."]}}